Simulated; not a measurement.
{"formula": "Mg30MnNbO32", "space_group": "P4/mmm", "property": "orbital make-up of the electronic states", "method": {"name": "r²SCAN+U (U = 1.7 eV on Mn), with Löwdin's projections of the states", "program": "our DFT code", "known_error": "In our tests on eleven compounds of Cr to Ni, VASP's U, which acts on other orbitals than our DFT code's, gave the d states 1 to 9 points more of the valence edge, in one made the lowest empty state another band's, and moved the d states' centre up by up to 0.4 eV and the anion's p down by up to 0.6 in the five where those were compared, while another choice of orbitals often changes a share by 10 to 60% of itself."}, "notes": ["Our DFT code projects the states on free atoms' orbitals, made orthogonal by Löwdin's method, and our own script averages over energy, so counts and shares are approximate.", "A shell's centre is the mean energy of the middle 80% of its filled states, over all its element's atoms, and its marks are the means around their 10% and 90% points. Its count includes its share of the bonds, so a formally empty shell has one too.", "What a shell has below the lowest energy that is counted, as in the 2s bands of N, O and F, is left out, so its count can be short.", "Energies are from the valence-band top, and states are counted down to −12 eV. A shell may have gaps between its marks, so its centre is a mean and needn't be a level. Weight in a distant band can pull a mark far out, and the centre too.", "The U lowers the filled states of the shell that it acts on and raises the empty ones, so these figures depend on its size.", "The shares of the highest filled and the lowest empty state are means over any states that are degenerate with them. Those within 0.3 eV can differ, since a flatter band nearby can outweigh that state.", "The remaining notes are on the crystal's structure and ground state.", "r²SCAN+U can choose the wrong magnetic order, or give one to a crystal that really has none."], "caution": "Some of these results are doubtful; see the notes after them.", "values": {"filled_shells": {"Mn 3d": {"electrons_per_atom": 5.2, "centre_eV": -4.64, "lower_mark_eV": -7.5, "upper_mark_eV": -2.2}, "Nb 4d": {"electrons_per_atom": 3.9, "centre_eV": -2.25, "lower_mark_eV": -7.8, "upper_mark_eV": 0.0}, "O 2p": {"electrons_per_atom": 5.5, "centre_eV": -5.91, "lower_mark_eV": -7.8, "upper_mark_eV": -4.6}}, "shares_within_0.3_eV_of_the_valence_band_top_percent": {"Nb 4d": 80, "O 2p": 17, "the rest": 3}, "shares_within_0.3_eV_of_the_conduction_band_bottom_percent": {"O 2p": 3, "the rest": 97}, "shares_of_the_highest_filled_state_percent": {"Nb 4d": 80, "O 2p": 17, "the rest": 3}, "shares_of_the_lowest_empty_state_percent": {"the rest": 100}, "other_spins_edge_below_the_valence_band_top_eV": 2.14, "other_spins_edge_above_the_conduction_band_bottom_eV": 0.02, "top_and_bottom_have_opposite_spins": false}, "structure": {"cell": {"a": 8.465, "c": 8.464}, "sites": [["Mg", "1a", 0, 0, 0], ["Mg", "1c", 0.5, 0.5, 0], ["Mg", "2e", 0, 0.5, 0.5], ["Mg", "2f", 0, 0.5, 0], ["Mg", "4j", 0.2499, 0.2499, 0], ["Mg", "4k", 0.249, 0.249, 0.5], ["Mg", "8s", 0.2508, 0, 0.2488], ["Mg", "8t", 0.248, 0.5, 0.2479], ["Mn", "1b", 0, 0, 0.5], ["Nb", "1d", 0.5, 0.5, 0.5], ["O", "2g", 0, 0, 0.243], ["O", "2h", 0.5, 0.5, 0.2375], ["O", "4i", 0, 0.5, 0.2475], ["O", "4l", 0.2504, 0, 0], ["O", "4m", 0.2551, 0, 0.5], ["O", "4n", 0.2486, 0.5, 0], ["O", "4o", 0.2381, 0.5, 0.5], ["O", "8r", 0.25, 0.25, 0.2503]], "relaxed_in": "r²SCAN+U (U = 1.7 eV on Mn)", "starting_structure": "a calculated one from the Materials Project"}, "ground_state": {"method": "r²SCAN+U", "program": "our DFT code", "energy_above_hull_meV_per_atom": 56, "magnetic_order": "ferrimagnetic", "kind_of_order_is_decided_in_this_method": false}, "notes_on_the_results": {"notes": ["The rest of the states lies in shells that aren't named, such as most elements' outer s, or in no orbital, as between the atoms. At the conduction-band bottom it is so large that the named shells are a poor description. Most metals' empty p shells aren't projected on, so their neighbours' counts and shares take in part of that weight.", "The remaining notes are on the crystal's structure and ground state.", "The lowest calculated mixture of competing phases rests on the fitted energy of Mn, with which that metal's compounds are usually off by 0.1 eV for each of its atoms, and seldom by over 0.3. Alloys and other metal-rich compounds of Mn are left out in r²SCAN+U, and one of them might lower the mixture.", "The magnetic order is undecided, since the lowest states are too close to rank with confidence.", "The crystal has moments on Nb, which has no U, and in our tests on such compounds the gap in r²SCAN+U was typically a third of HSE06's."]}, "run_times": {"this_property": ["Our DFT code, r²SCAN+U single point with density of states (64 atoms, 3×3×3 k-mesh, 7×7×7 k-mesh for the density of states, spin-polarised): 4.8 min on 16 vCPUs (Intel Xeon)."]}}